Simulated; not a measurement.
{"formula": "MoTeSe", "space_group": "P-3m1", "property": "electric field gradients and quadrupole couplings", "method": {"name": "r²SCAN+rVV10", "program": "dft", "known_error": "In our tests on 74 crystals, 83 quadrupole couplings of various elements lay typically 10% from the measured ones, and within 25% four times in five, though small ones can be far off."}, "notes": ["The gradients are for atoms at rest. Vzz is the tensor's principal value of largest size. A coupling is the size of eQVzz/h, for the isotope's tabulated quadrupole moment Q (Stone, IAEA, INDC(NDS)-0833, 2021).", "Spin–orbit coupling is left out, which can move the gradients at and beside Te. In our tests it moved some heavy elements' by next to nothing, and Bi's in Bi₂Se₃ by over half.", "The remaining notes are on the crystal's structure and ground state.", "Without spin–orbit coupling, a narrow gap in r²SCAN+rVV10 of a compound of Sb, Te, Hg or Tl can be too wide as well as too narrow."], "structure": {"cell": {"a": 3.422, "c": 13.659}, "sites": [["Mo", "2d", "1/3", "2/3", 0.2341], ["Te", "2d", "1/3", "2/3", 0.6303], ["Se", "2d", "1/3", "2/3", 0.8834]], "relaxed_in": "r²SCAN+rVV10", "starting_structure": "a calculated one from the Materials Project"}, "values": {"sites": {"Mo": {"Vzz_1e21_V_per_m2": -6.57, "asymmetry": 0.0, "Vzz_axis": "along c", "isotope": "95Mo", "quadrupole_coupling_size_MHz": 3.5, "highest_NQR_line_MHz": 1.05}, "Te": {"Vzz_1e21_V_per_m2": -20.6, "asymmetry": 0.0}, "Se": {"Vzz_1e21_V_per_m2": -9.99, "asymmetry": 0.0}}}, "ground_state": {"method": "r²SCAN+rVV10", "program": "dft", "energy_above_hull_meV_per_atom": 29, "magnetic_order": "none"}, "notes_on_the_results": {"notes": ["By Löwdin's projections, Mo's d orbitals hold 5.35 electrons, and dxy + dx²−y² − (dxz + dyz)/2 − dz² is +0.01, with z along the axis of Vzz. These counts move charge from anions to cations, so they compare only between sites with like neighbours, and to about 0.03 electron. A positive imbalance makes Vzz more positive, but uneven p orbitals, which aren't counted, often outweigh it."]}, "run_times": {"this_property": ["r²SCAN+rVV10 single point with electric field gradients (6 atoms, 288 k-points): 13 s on 4 vCPUs (Intel Xeon).", "r²SCAN+rVV10 single point (6 atoms, 288 k-points): 12 s on 4 vCPUs (AMD EPYC).", "Together these used 1.7 vCPU-minutes."]}}